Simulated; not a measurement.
{"formula": "Ti3InN", "space_group": "Pm-3m", "property": "surface energy and work function", "of": {"face": "(1 1 1)", "terminations": ["Ti3In, with N at 1.20 Å beneath it as cut", "N, with Ti3In at 1.20 Å beneath it as cut"]}, "method": {"name": "r²SCAN on a slab", "program": "dft", "known_error": "In our r²SCAN tests on four faces of Fe and Ni, work functions were 0.25 to 1.0 eV too low, and Fe's mean surface energy matched measurement; other magnets' are untested."}, "notes": ["The surface stress is rough: in our test on one face of a metal, it went from 0.8 to 1.9 N/m with the mesh and the thickness.", "The moments are sizes, for each element's outermost atoms, however deep those lie. Each is within a sphere whose radius is about 0.4 of its atom's shortest bond, so a change in that bond at the face changes the value by that alone.", "The slab's two sides differ, so its energy and stress are their means, and any pair of numbers is in the order of the terminations.", "The slab is bare and stoichiometric. A learned potential (PET-OMat) chose its cut and starting positions, from which r²SCAN relaxed it, with its middle held. A reconstruction may have been missed, and no other thickness was tried.", "The remaining notes are on the crystal's structure and ground state.", "A real form can lie above another if it is made at high pressure or temperature. DFT can also misrank two forms, as r²SCAN puts rutile above anatase, and hcp Co above bcc."], "caution": "Some of these results are doubtful; see the notes after them.", "structure": {"cell": {"a": 4.194}, "sites": [["Ti", "3c", 0, 0.5, 0.5], ["In", "1a", 0, 0, 0], ["N", "1b", 0.5, 0.5, 0.5]], "relaxed_in": "r²SCAN", "starting_structure": "a calculated one from the Materials Project", "slab": {"atoms": 50, "thickness_A": 12.1, "surface_cell": {"a": 6.01, "b": 10.13, "gamma": 90.0}}}, "values": {"mean_surface_energy_J_per_m2": 1.87, "work_function_eV": [4.24, 4.78], "mean_tensile_surface_stress_averaged_over_directions_N_per_m": 1.1, "outer_atoms_move_out_from_slab_middle_A": [{"Ti": -0.06, "In": 0.26}, {"N": -0.43}], "moment_within_spheres_of_topmost_atoms_μB": [{"Ti": 0.63}, {"Ti": 0.08}], "their_moment_within_spheres_in_the_crystal_μB": [{"Ti": 0.35}, {"Ti": 0.35}]}, "ground_state": {"method": "r²SCAN", "program": "dft", "energy_above_hull_meV_per_atom": 28, "magnetic_order": "antiferromagnetic"}, "notes_on_the_results": {"notes": ["The slab was started in the crystal's magnetic order, and no other was tried, but the spins of some Ti atoms near a face turned over.", "The cut breaks 19.7 Ti–In (2.94 to 3.01 Å), 19.7 Ti–Ti (2.92 to 3.01 Å) and 9.9 Ti–N (2.04 to 2.13 Å) bonds per nm², for the two new faces together.", "Another cut of this face gives 1.87 J/m², as the mean of its two sides.", "The remaining notes are on the crystal's structure and ground state.", "The crystal lies 28 meV per atom above another structure of this formula, one from OQMD in space group Cmcm.", "DFT often gives a metal weak moments that the real one lacks, so this one's may not be real.", "In its magnetic order, a distortion strains the crystal by up to 2.8% and shifts atoms by up to 0.02 Å, which is averaged out in the structure that is given."]}, "run_times": {"this_property": ["The learned potential PET-OMat, first guess at the structure, which DFT may not use (10 atoms): 11 s on 4 vCPUs (Intel Xeon).", "The learned potential PET-OMat, screening and relaxations of candidate slabs, 3 runs (at most 96 atoms): from 30 s (1 face) to 1.8 min (7 faces) on 16 vCPUs, summing to 3.1 min.", "r²SCAN relaxation in a fixed cell, 3 runs (spin-polarised, cell with vacuum): from 89 s (20 atoms, 81 k-points, 5 steps) to 23 min (40 atoms, 30 k-points, 7 steps) on 16 vCPUs (AMD EPYC), summing to 29 min.", "r²SCAN relaxation in a fixed cell, 3 runs (spin-polarised, cell with vacuum): from 39 min (40 atoms, 30 k-points, 8 steps) to 71 min (50 atoms, 24 k-points, 7 steps) on 32 vCPUs (AMD EPYC), summing to 2.9 h.", "r²SCAN single point, 8 runs (spin-polarised): from 46 s (10 atoms, 1,352 k-points) to 18 min (50 atoms, 54 k-points, cell with vacuum) on 16 vCPUs (AMD EPYC), summing to 50 min.", "r²SCAN single point (50 atoms, 54 k-points, spin-polarised, cell with vacuum): 2.1 h on 32 vCPUs (Intel Xeon).", "r²SCAN relaxation in a fixed cell, with its SCF unconverged, 3 runs (spin-polarised, cell with vacuum): from 19 min (50 atoms, 24 k-points) to 38 min (40 atoms, 30 k-points, 3 steps) on 16 vCPUs (AMD EPYC), summing to 79 min.", "Together these used 202 vCPU-hours.", "These runs were for 6 cuts of its faces together."]}}